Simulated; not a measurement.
{"formula": "ScCu4In", "space_group": "F-43m", "property": "Seebeck coefficient against doping and temperature", "of": {"carriers": "holes"}, "method": {"name": "Boltzmann equation at a constant relaxation time, on HSE06's bands with spin–orbit coupling, as our own script fitted them to its levels and r²SCAN's", "program": "The DFT code and BoltzTraP2 26.3.1", "known_error": "In our tests on five undoped semimetals at 300 K, it had the wrong sign in two, and missed the measured coefficients by 8 to 79 μV/K, while it gave another, Fe₂VAl, a false gap of about 1 eV. In later tests with the DFT code on ScAs and WSi₂, whose bands overlap by over 1 eV, it had the right signs, and missed their small coefficients by up to 7 μV/K. Our only test on a doped crystal whose bands overlap by over 0.1 eV in r²SCAN was Cu₃SbSe₄, which is really a semiconductor, and there it missed measured coefficients by up to 370 μV/K."}, "notes": ["BoltzTraP2 interpolated the bands from 645 k-points that symmetry leaves distinct, and misses further points near the edges by about 11 meV.", "Each mass is that of one parabolic band with as many holes and the same conductivity or Seebeck coefficient. Those are of the holes alone, and count the undoped crystal's own among them.", "While one sign of carrier conducts, the coefficient depends on how the relaxation time changes with energy, and not on its length. The second set of values has scattering in proportion to the density of states, which in doped crystals missed measurements by more, nearly always falling short, and sometimes had the wrong sign. Among undoped semimetals it had the measured sign in CoSi, NbP, NbAs, TaAs and ScAs, but on r²SCAN's bands not in Fe₂VAl.", "Doping only moves the Fermi level in the static crystal's bands, which is crude at 10²¹ per cm³. Phonon drag and polarons are left out, and whether the crystal can be so doped or so heated isn't calculated."], "caution": "Some of these results are doubtful; see the notes after them.", "structure": {"cell": {"a": 7.014}, "sites": [["Sc", "4a", 0, 0, 0], ["Cu", "16e", 0.6252, 0.6252, 0.6252], ["In", "4c", 0.25, 0.25, 0.25]], "relaxed_in": "r²SCAN", "starting_structure": "a calculated one from the Materials Project"}, "values": {"net_doping_per_cm3": [1e+18, 1e+19, 1e+20, 1e+21], "seebeck_coefficient_microvolt_per_K": {"300 K": [20, 21, 30, 55], "600 K": [29, 30, 46, 98], "900 K": [33, 35, 51, 120]}, "seebeck_coefficient_with_scattering_by_density_of_states_microvolt_per_K": {"300 K": [-76, -74, -57, -4], "600 K": [-84, -85, -89, -43], "900 K": [-72, -72, -79, -79]}, "conductivity_over_relaxation_time_1e18_per_ohm_m_s": {"300 K": [38, 38, 41, 85], "600 K": [44, 45, 47, 86], "900 K": [54, 54, 56, 89]}, "undoped_seebeck_coefficient_microvolt_per_K": {"300 K": 20, "600 K": 29, "900 K": 33}, "undoped_seebeck_coefficient_with_scattering_by_density_of_states_microvolt_per_K": {"300 K": -76, "600 K": -84, "900 K": -72}, "undoped_conductivity_over_relaxation_time_1e18_per_ohm_m_s": {"300 K": 38, "600 K": 44, "900 K": 54}, "undoped_carriers_of_each_sign_per_cm3": {"300 K": 1.5e+20, "600 K": 1.9e+20, "900 K": 2.5e+20}, "fermi_level_below_the_valence_band_top_eV": {"300 K": [0.05, 0.06, 0.08, 0.2], "600 K": [0.03, 0.03, 0.05, 0.17], "900 K": [-0.01, -0.01, 0.01, 0.14]}, "conductivity_mass_in_electron_masses": {"300 K": [0.38, 0.38, 0.38, 0.4], "600 K": [0.39, 0.39, 0.4, 0.42], "900 K": [0.42, 0.42, 0.43, 0.45]}, "seebeck_mass_in_electron_masses": {"300 K": [1.8, 1.8, 1.8, 2.5], "600 K": [2.2, 2.2, 2.2, 2.8], "900 K": [2.6, 2.6, 2.7, 3.0]}, "highest_power_factor_over_relaxation_time_1e10_W_per_m_K2_s": {"300 K": 25, "600 K": 84, "900 K": 130}, "doping_at_that_power_factor_per_cm3": {"300 K": 1e+21, "600 K": 1e+21, "900 K": 1e+21}, "seebeck_coefficient_at_that_power_factor_microvolt_per_K": {"300 K": 55, "600 K": 98, "900 K": 120}, "overlap_of_these_bands_eV": 0.34}, "ground_state": {"method": "r²SCAN", "program": "dft", "energy_above_hull_meV_per_atom": 0, "magnetic_order": "none"}, "notes_on_the_results": {"notes": ["The bands are r²SCAN's, corrected by a fit to HSE06's own levels at 50 k-points. Near the edges the fit misses a point that is left out of it by about 9 meV, on average.", "The bands have an overlap of 0.34 eV, against an overlap of 0.33 eV in r²SCAN with spin–orbit coupling. A narrow gap or an overlap can change much with the method, and these results with it.", "Within 0.3 eV of their top, the valence bands have maxima at W (6 valleys), at a point near k = (0.36, 0.36, 0.01) (12 valleys, with one spin, 0.16 eV lower) and at a point near k = (0.36, 0.36, 0.01) (12 valleys, with one spin, 0.21 eV lower). Here k is in the reciprocal axes of the conventional cell. Valleys with a barrier of under 15 meV between them count as one. Where the coupling parts the spins, a valley that is named for a point may lie beside it.", "If the real crystal has a gap, even HSE06 may leave it too narrow or closed, since the structure was relaxed without one, which can move the bonds that set it.", "The undoped crystal's own electrons and holes change the coefficient by 10 μV/K or more up to 10²¹ per cm³ at 300 K, up to 10²¹ at 600 K and up to 10²¹ at 900 K, and the second set's often at heavier doping and lower temperature too. Those values hang on the overlap, and on giving electrons and holes the same relaxation time.", "The undoped values hang on the overlap, and the coefficient above all on the assumption that electrons and holes have the same relaxation time. At 300, 600 and 900 K the two sets disagree even in its sign, so the bands alone don't settle it.", "The highest power factor is sought among the dopings of 10¹⁷ to 10²¹ per cm³ that give the coefficient the carriers' own sign, and leave the Fermi level within 0.5 eV of the overlap. At 300, 600 and 900 K it is still rising at one of those limits. At 300 and 600 K its coefficient is under 100 μV/K in size, so the carriers' own conduction of heat would leave a poor thermoelectric."]}, "run_times": {"this_property": ["r²SCAN+SOC single point with band energies, 3 runs (6 atoms, 9×9×9 k-mesh): from 26 s (bands at 8 k-points) to 31 s (bands at 22 k-points) on 4 vCPUs (AMD EPYC), summing to 86 s.", "r²SCAN+SOC single point with band energies, 8 runs (6 atoms, 9×9×9 k-mesh): from 18 s (bands at 89 k-points) to 28 s (bands at 127 k-points) on 16 vCPUs (AMD EPYC), summing to 2.9 min.", "Gaussian-process model of a hybrid's correction to the bands, 4 runs: 2 to 4 s each on 4 vCPUs (Intel Xeon), summing to 12 s.", "HSE06+SOC single point with band energies, 3 runs (6 atoms, 4×4×4 k-mesh, light settings): from 4.1 min (bands at 12 k-points) to 5.0 min (bands at 18 k-points) on 16 vCPUs (AMD EPYC), summing to 13 min.", "BoltzTraP2, band interpolation and Boltzmann transport (6 atoms, 12 bands, 645 irreducible k-points): 30 s on 4 vCPUs (Intel Xeon).", "BoltzTraP2, band interpolation and search for valleys (6 atoms, 12 bands, 645 irreducible k-points): 33 s on 4 vCPUs (Intel Xeon).", "Together these used 4.5 vCPU-hours."]}}